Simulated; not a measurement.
{"step": "CHCHCHCHCHCHO* → CHCHCHCHCHCO* + H*", "face": "Rh(111)", "about": "Part of a network of reactions for the thermal atomic layer deposition of Rh on itself. The slab was cut from the crystal at rev-vdW-DF2's lattice (a = 3.811 Å), and is 6.6 Å thick, with its lowest 50% of atoms held. In rev-vdW-DF2's tests of this slab with Cl, CO and an adatom, a finer k-mesh than the energies' moved an energy of adsorption by up to 0.01 eV (0.6%), a wider cell (where the site was the same) by 0.04 eV (2.1%), and more held layers by 0.06 eV (3.0%), where the percentages are of those energies' mean size. The clean slab has no moment in rev-vdW-DF2, but r²SCAN+rVV10 has a magnetic state that is 3 meV an atom lower, which isn't used.", "method": "Plane-wave PAW DFT in our DFT code. rev-vdW-DF2 made the structures and vibrations, from starts that learned potentials proposed, and r²SCAN+rVV10, optB88-vdW and RPBE are single points on those structures. optB88-vdW is close kin to rev-vdW-DF2, so their agreement shows little, and RPBE has no dispersion, so it binds large fragments too weakly. A star marks what is adsorbed. Each fragment is alone in its cell on a clean face, where a film that grows is crowded and rough. Energies are electronic, with no zero-point energy unless they say so. The slab is Rh64, with its lowest 32 atoms held, in a cell of 1.01 nm² by 22.5 Å, with a dipole correction. Its k-mesh is 2×2 shifted for structures and 3×3 shifted for energies, which are extrapolated from a Gaussian smearing of 0.2 eV. Each energy had a search for lower electronic states. rev-vdW-DF2's also tested for a magnet, and the other methods have spin only where it found one. Wavenumbers are with the slab held still, so by the reduced mass the stretch of a bond to one of its atoms is too low, by up to about half where that atom is much the lighter. Reactants and products are each at their lowest found, and apart, from runs that aren't among those timed here. Atoms count as bonded within 1.22 times the sum of their covalent radii plus 0.1 Å, and hollows of different stacking aren't told apart.", "search": "The learned potential PET-MAD began 18 scans and 40 guesses with the bonds half made, and refined the lowest, which it also tried at 24 other places. Another learned potential climbed from 32 copies of the lowest tops. DFT tried 2 of the lowest paths, and a lower one may exist. Moves between sites and conformers are taken to be faster than the step. One calculator jumped between all these structures, which is the likely cause of any warning on its trajectory's energy.", "known_errors": ["Against 15 barriers of small molecules on Ru, Rh, Ir and NiAl, derived from measurements (three are those of functionals that match molecular beams, one of them RPBE), the mean absolute error was 0.41 eV (46% of the mean size) in rev-vdW-DF2, 0.50 (55%) in r²SCAN+rVV10, 0.35 (39%) in optB88-vdW and 0.16 (18%) in RPBE. On average rev-vdW-DF2 put the 7 from the gas 0.56 eV (77%) too low, the 5 splittings on the surface 0.29 eV (31%) too low and the 3 recombinations 0.28 eV (22%) too high. In rev-vdW-DF2, 29 differences between them of over 0.2 eV (0.87 on average) were 58% off, and 86% had the right sign. So rev-vdW-DF2 missed our pass mark (0.2 eV and 25%, with differences under 50% off and 85% right in sign). RPBE met it. Trends between faces are barely tested. No measured case had a halogen, a precursor or a large ligand, or was on Mo or a silicide.", "A random 162 steps were searched again on PET-MAD alone, about three times as hard and from another seed. In rev-vdW-DF2 its top was over 0.1 eV lower (about 14% of a typical barrier) in 24, and that much higher in 11. Only 10 of the lower ones were converged saddles that lead to the products, and those were at most 0.5 eV lower.", "As a test of the program alone, VASP made r²SCAN+rVV10 single points on the same structures for 1099 steps of smaller fragments without spin. Its barriers differed from our DFT code's by a mean 0.004 eV (0.6% of their mean size), and by at most 0.03."], "outcome": "The top is a saddle that was converged on DFT's forces, with a negative curvature along its mode. DFT relaxations from its two sides gave the structures before and after it. Those could stop at 0.05 eV/Å, so either may be a shelf and no true minimum.", "top_above_the_reactants_eV": {"rev-vdW-DF2": 0.41, "r²SCAN+rVV10": 0.45, "optB88-vdW": 0.48, "RPBE": 0.45, "range": "0.07 eV, 16% of their mean size (0.07 eV without RPBE)"}, "reaction_energy_eV": {"rev-vdW-DF2": -0.35, "r²SCAN+rVV10": -0.37, "optB88-vdW": -0.26, "RPBE": -0.37, "range": "0.11 eV, 33% of their mean size (0.11 eV without RPBE)", "signs": "agree"}, "rates": {"about": "By transition-state theory, at kT/h over the highest in free energy of the top and the two sides, with no tunnelling, diffusion or count of equivalent paths. Where two fragments meet, a constant is per site, and is to be multiplied by both coverages. The adsorbate's atoms vibrate harmonically on a rigid slab, with imaginary modes and those under 50 cm⁻¹ raised to that, which understates the entropy of what is loosely bound.", "°C": [200, 300, 400], "forward": {"rev-vdW-DF2_zero_point_change_to_the_top_eV": -0.21, "rev-vdW-DF2_prefactor_over_the_top_at_300_°C_per_s": "7.8e+12", "log10_rate_constant_per_s": {"rev-vdW-DF2": [10.7, 11.1, 11.5], "r²SCAN+rVV10": [10.2, 10.7, 11.1], "optB88-vdW": [9.9, 10.5, 10.9], "RPBE": [10.2, 10.8, 11.2], "range": [0.8, 0.6, 0.6], "range_without_RPBE": [0.8, 0.6, 0.6]}}, "backward": {"rev-vdW-DF2_zero_point_change_to_the_top_eV": -0.07, "rev-vdW-DF2_prefactor_over_the_top_at_300_°C_per_s": "1.1e+13", "log10_rate_constant_per_s": {"rev-vdW-DF2": [5.6, 7.0, 7.9], "r²SCAN+rVV10": [5.0, 6.4, 7.5], "optB88-vdW": [5.8, 7.2, 8.1], "RPBE": [5.1, 6.5, 7.5], "range": [0.8, 0.8, 0.6], "range_without_RPBE": [0.8, 0.8, 0.6]}}}, "in_rev-vdW-DF2": {"apart": {"CHCHCHCHCHCHO*": "C to 3 Rh; C to 1 Rh (×5); O to 2 Rh", "CHCHCHCHCHCO*": "C to 3 Rh (×2); C to 1 Rh (×4); O to 1 Rh", "H*": "H to 3 Rh"}, "along_the_path": {"before": {"eV_against_the_top_on_the_structures_mesh": -0.1, "parting_C11–H12_Å": 1.17, "bonded": "C to 2 Rh (×2); C to 1 Rh (×4); H to 1 Rh; O to 1 Rh"}, "top": {"eV_against_the_top_on_the_structures_mesh": 0.0, "parting_C11–H12_Å": 1.49, "bonded": "C to 2 Rh; C to 1 Rh (×4); C to 3 Rh; H to 1 Rh; O to 1 Rh"}, "after": {"eV_against_the_top_on_the_structures_mesh": -0.58, "parting_C11–H12_Å": 2.97, "bonded": "C to 3 Rh (×2); C to 1 Rh (×4); H to 3 Rh; O to 1 Rh"}}, "at_the_top": {"bonds_to_the_slab_Å": {"C1–Rh(s)": [2.0, 2.18], "C3–Rh(s)": [2.15], "C5–Rh(s)": [2.14], "C7–Rh(s)": [2.17], "C9–Rh(s)": [2.16], "C11–Rh(s)": [2.11, 2.3, 2.53], "H12–Rh(s)": [1.65], "O13–Rh(s)": [2.12]}, "own_bonds_Å": {"C1–C3": 1.43, "C3–C5": 1.48, "C5–C7": 1.47, "C7–C9": 1.47, "C9–C11": 1.44, "C11–O13": 1.29}, "bader_charge_e": -0.69, "bader_charges_e": {"C1": -0.25, "C3": -0.07, "C5": -0.08, "C7": -0.08, "C9": -0.07, "C11": 0.6, "O13": -1.03}, "work_function_eV": {"clean": 5.43, "with_it": 4.77}, "d_band_centre_of_the_bonded_atoms_when_clean_eV": -1.77, "largest_move_of_a_slab_atom_Å": 0.15, "wavenumbers_cm-1": "655i 137 167 195 253 317 325 361 385 401 430 462 471 514 579 595 656 670 708 742 822 864 964 1036 1065 1092 1116 1142 1179 1230 1313 1357 1383 1772 2858 2895 2921 2963 2999", "structure_Å": "C1 0.00 0.00 1.63; H2 -0.12 -0.97 2.16; C3 0.99 0.90 2.14; H4 1.73 0.52 2.85; C5 0.85 2.37 2.02; H6 -0.05 2.82 2.48; C7 2.09 3.17 2.05; H8 2.98 2.73 2.53; C9 1.90 4.63 2.12; H10 1.08 5.03 2.73; C11 2.93 5.56 1.75; H12 4.27 4.93 1.79; O13 2.92 6.81 2.08; Rh(s) -1.23 0.43 0.11; Rh(s) 1.50 0.39 0.11; Rh(s) 0.12 2.76 0.05; Rh(s) 2.82 2.74 0.05; Rh(s) 1.45 5.09 0.06; Rh(s) 4.21 5.07 0.15; Rh(s) 2.81 7.44 0.06"}}, "run_times": ["a search for a fragment's poses with the learned potential PET-MAD (77 atoms): 639 s on 16 vCPUs (Intel Xeon).", "a search for a step's saddles with the learned potential PET-MAD (77 atoms): 1,059 s on 16 vCPUs (Intel Xeon).", "rev-vdW-DF2 search for a saddle and its ends in our DFT code, with the learned potential PET-MAD choosing the steps (77 atoms): 1,163 s on 16 vCPUs (Intel Xeon).", "rev-vdW-DF2 relaxation of a slab in our DFT code (64 atoms): 27 s on 16 vCPUs (AMD EPYC).", "rev-vdW-DF2 single point on a slab in our DFT code, with a search for lower electronic states, 3 runs (64 to 77 atoms): 21 to 343 s each on 16 vCPUs (AMD EPYC).", "r²SCAN+rVV10 single point on a slab in our DFT code, with a search for lower electronic states, 2 runs (64 to 77 atoms): 103 to 557 s each on 16 vCPUs (AMD EPYC, Intel Xeon).", "optB88-vdW single point on a slab in our DFT code, with a search for lower electronic states, 2 runs (64 to 77 atoms): 43 to 65 s each on 16 vCPUs (AMD EPYC).", "RPBE single point on a slab in our DFT code, with a search for lower electronic states, 2 runs (64 to 77 atoms): 26 to 90 s each on 16 vCPUs (AMD EPYC, Intel Xeon).", "searches for saddles and their ends with a learned potential, and not DFT (77 atoms): 13 s on one shared H100.", "rev-vdW-DF2 force constants of an adsorbate by finite differences in our DFT code, 3 runs (77 atoms): 411 to 694 s each on 16 vCPUs (AMD EPYC, Intel Xeon)."]}